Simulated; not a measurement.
{"formula": "RbPbF3", "space_group": "Pm-3m", "property": "dielectric response", "method": {"name": "r²SCAN perturbation theory, at 0 K", "program": "dft", "known_error": "In our tests of r²SCAN on salts of Pb or Bi, without spin–orbit coupling, no electronic permittivity under 10 was compared with a measurement."}, "notes": ["The indices and the reflectance, at normal incidence, hold well below the gap and above the vibrations, and the polarisability is by Clausius and Mossotti's relation.", "Tensors have x along a and y in the plane of a and b, and a Born tensor is that of the atom at its site's listed position, with a row for each direction of the field.", "The listed frequencies are harmonic, at Γ and transverse, with each degenerate set given once, and a negative one is imaginary. Stability away from Γ wasn't calculated.", "The remaining notes are on the crystal's structure and ground state.", "A real form can lie above another if it is made at high pressure or temperature. DFT can also misrank two forms, as r²SCAN puts rutile above anatase, and hcp Co above bcc.", "Without spin–orbit coupling, the gap in r²SCAN of a halide of Tl or Pb is typically about 10% too narrow.", "With spin–orbit coupling a gap in r²SCAN is usually too narrow, so it needn't be nearer the real one than the gap without."], "caution": "The crystal's structure or ground state is in some doubt; see the notes after the results.", "values": {"static_permittivity": null, "electronic_permittivity": 2.69, "ionic_permittivity": null, "refractive_index": 1.64, "principal_refractive_indices": [1.64, 1.64, 1.64], "birefringence": 0.0, "reflectance_below_the_gap": 0.059, "electronic_polarisability_Å3_per_formula_unit": 9.5, "static_permittivity_tensor": null, "electronic_permittivity_tensor": [[2.69, 0, 0], [0, 2.69, 0], [0, 0, 2.69]], "born_charges_e": [{"site": "Rb", "mean": 1.23}, {"site": "Pb", "mean": 3.21}, {"site": "F", "mean": -1.48, "tensor": [[-3.19, 0, 0], [0, -0.63, 0], [0, 0, -0.63]]}], "infrared_active_frequencies_cm-1": [-93, 50, 183], "permittivity_that_each_adds": null, "other_optical_frequencies_cm-1": [-59], "highest_polar_longitudinal_frequency_cm-1": 372}, "structure": {"cell": {"a": 4.797}, "sites": [["Rb", "1a", 0, 0, 0], ["Pb", "1b", 0.5, 0.5, 0.5], ["F", "3c", 0, 0.5, 0.5]], "relaxed_in": "r²SCAN", "starting_structure": "a calculated one from the Materials Project"}, "ground_state": {"method": "r²SCAN", "program": "dft", "energy_above_hull_meV_per_atom": 68, "magnetic_order": "none"}, "notes_on_the_results": {"notes": ["The static permittivity is too unsure to count as a result. A vibration at Γ is imaginary, at 93i cm⁻¹, so in r²SCAN the crystal would distort, unless zero-point motion or heat holds it. The ions' response holds only at a minimum. Moving the atoms along the vibration at 93i cm⁻¹ would lower the space group to P4mm, R3m or Amm2, or further, depending on how its components are combined. From the electrons and the real vibrations alone, the static permittivity would be 17.2. That leaves out a polar vibration that came out imaginary or at zero, so a real crystal's value may be far higher for a field along that vibration's dipole.", "The lowest optical vibration's kinetic energy is 85% F and 15% Rb, and the highest one's 84% F and 16% Pb.", "The structure's symmetry forbids piezoelectricity.", "The remaining notes are on the crystal's structure and ground state.", "The crystal lies 68 meV per atom above another structure of this formula, one built by analogy with a form of CsSnF₃, in space group Pnma."]}, "run_times": {"this_property": ["r²SCAN DFPT Γ-point phonons, permittivity and Born charges with their ground state (5 atoms, 5×5×5 k-mesh, further k-points of its own for the field's response): 27 s on 4 vCPUs (AMD EPYC)."]}}